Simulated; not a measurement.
{"formula": "LiSrRu2O8", "space_group": "C2/m", "property": "relaxed structure and formation energy", "method": {"name": "r²SCAN", "program": "dft", "known_error": "On oxides and halides in our tests, it missed measured formation enthalpies by 0.07 eV per atom and volumes by 1% on average. Its competing phases and elements may have used any of our builds. Put on one zero, their energies agreed within 0.13 meV per atom in nine of ten, but about one magnetic run in fifty ended in another state."}, "notes": ["A learned potential took the relaxation's first steps, and DFT finished it. No distortion of lower symmetry was looked for, except any that an order of spins or orbitals brings, so the crystal may be unstable against one.", "The hull is built from a list of measured and predicted phases of these elements, in the same method. Most of those were relaxed by a learned potential and then loosely by DFT, which in a few left the potential's cell as it was.", "In our tests the cohesive energies of 22 transition metals missed by 0.4 eV per atom on average, and a compound carries its elements' errors in proportion.", "The states at the Fermi level are averaged over about 0.1 eV.", "A label such as O1 counts that element's sites, in the structure's order.", "Through its 6 O, Li shares edges with 2 Sr, and corners with 6 Ru. Through its 6 O, Sr shares edges with 2 Li, and corners with 6 Ru. Through its 4 O, Ru shares corners with 3 Li and 3 Sr.", "The formation energy is relative to bcc Li, fcc Sr (ferromagnetic in r²SCAN, unlike the real metal; the moments lower that metal by about 8 meV per Sr atom), hcp Ru and O₂ molecules.", "Our list of phases has no other structure of this formula, so none was compared.", "Without a U, r²SCAN can turn an insulating oxide or halide with moments into a metal.", "The calculation leaves out spin–orbit coupling, which is strong on Ru, and can change or remove the moments, and with them the order and any gap.", "r²SCAN can give a metal moments that are too large, or that the real one lacks, and can choose the wrong order."], "caution": "Some of these results are doubtful; see the notes after them.", "structure": {"cell": {"a": 8.332, "b": 5.833, "c": 7.346, "beta": 94.36}, "sites": [["Li", "2a", 0, 0, 0], ["Sr", "2c", 0, 0, 0.5], ["Ru", "4i", 0.3778, 0, 0.2206], ["O", "4i", 0.2429, 0, 0.0325], ["O", "4i", 0.2976, 0, 0.4351], ["O", "8j", 0.0072, 0.2478, 0.7833]], "relaxed_in": "r²SCAN", "before_relaxation": {"source": "a calculated one from the Alexandria database", "space_group": "C2/m", "cell": {"a": 8.958, "b": 5.928, "c": 7.408, "beta": 91.94}, "sites": [["Li", "2a", 0, 0, 0], ["Sr", "2c", 0, 0, 0.5], ["Ru", "4i", 0.3628, 0, 0.224], ["O", "4i", 0.2295, 0, 0.0472], ["O", "4i", 0.2773, 0, 0.4375], ["O", "8j", 0.0252, 0.2507, 0.7798]]}}, "values": {"formation_energy_eV_per_atom": -1.446, "energy_above_hull_meV_per_atom": 96, "cohesive_energy_eV_per_atom": 4.67, "band_gap_eV": 0.0, "states_at_fermi_level_per_eV_per_atom": 0.32, "unenhanced_sommerfeld_coefficient_mJ_per_K2_per_mol_of_atoms": 0.75, "density_g_per_cm3": 3.96, "volume_Å3_per_atom": 14.83, "magnetic_order": "ferromagnetic", "kind_of_order_is_decided_in_this_method": false, "net_moment_μB_per_formula_unit": 3.0, "dimensions_of_bonding": 3, "is_polar": false, "nearest_neighbours_Å": {"Ru–O": 1.71, "Li–O": 2.02, "Sr–O": 2.53}, "neighbours": {"Li": "6 O (2 at 2.02 and 4 at 2.15 Å) [LiO₆ octahedron, angles 84 to 96°]", "Sr": "6 O (4 at 2.53 and 2 at 2.56 Å) [4 more O at 3.38 Å]", "Ru": "4 O (1 at 1.71 and 3 at 1.76 Å) [RuO₄ tetrahedron, angles 105 to 117°]", "O1": "1 Ru at 1.71 Å and 1 Li at 2.02 Å", "O2": "1 Ru at 1.76 Å and 1 Sr at 2.56 Å", "O3": "1 Ru at 1.76 Å, 1 Li at 2.15 Å and 1 Sr at 2.53 Å"}, "shortest_distances_of_other_pairs_Å": {"Li–Ru": 3.43, "Sr–Ru": 3.67, "Li–Sr": 3.67, "Ru–Ru": 3.96}, "lowest_mixture_of_other_formulas": [{"formula": "SrRu2O6", "space_group": "P-31m", "share_of_atoms": 0.577, "formation_energy_eV_per_atom": -1.666, "structure_is_from": "the Materials Project"}, {"formula": "Li3RuO4", "space_group": "P2/c", "share_of_atoms": 0.205, "formation_energy_eV_per_atom": -1.808, "structure_is_from": "the Materials Project"}, {"formula": "O2", "space_group": "C2/m", "share_of_atoms": 0.122, "formation_energy_eV_per_atom": -0.028, "structure_is_from": "the Materials Project"}, {"formula": "LiSr3Ru2O9", "space_group": "P2_1/c", "share_of_atoms": 0.096, "formation_energy_eV_per_atom": -2.149, "structure_is_by_analogy": true}], "energy_above_that_mixture_meV_per_atom": 96}, "notes_on_the_results": {"notes": ["The magnetic order is undecided, since the lowest states are too close to rank with confidence."]}, "run_times": {"relaxation_and_ground_state": ["The learned potential PET-MAD, first guess at the structure, which DFT may not use (12 atoms): 15 s on 4 vCPUs (AMD EPYC).", "r²SCAN single point, 11 runs (12 atoms): from 11 s (100 k-points, light settings) to 26 s (96 k-points, spin-polarised, light settings) on 4 vCPUs (Intel Xeon), summing to 3.2 min.", "r²SCAN single point, 19 runs (spin-polarised): from 5 s (24 atoms, 48 k-points, light settings) to 7.0 min (48 atoms, 256 k-points) on 16 vCPUs, summing to 11 min.", "r²SCAN relaxation, 3 runs (spin-polarised): from 29 s (24 atoms, 120 k-points, 2 steps) to 78 s (24 atoms, 120 k-points, 9 steps) on 16 vCPUs (Intel Xeon), summing to 2.3 min.", "r²SCAN single point with band energies, 3 runs (12 atoms, 1,024 k-points, spin-polarised): from 30 s (bands at 57 k-points) to 77 s (bands at 11 k-points) on 16 vCPUs (Intel Xeon), summing to 2.5 min.", "Together these used 4.5 vCPU-hours."]}}